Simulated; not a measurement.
{"formula": "MgRh2Zn2Ga2", "space_group": "R-3m", "property": "electric field gradients and quadrupole couplings", "method": {"name": "r²SCAN", "program": "dft", "known_error": "In our tests on 74 crystals, 83 quadrupole couplings of various elements lay typically 10% from the measured ones, and within 25% four times in five, though small ones can be far off."}, "notes": ["The gradients are for atoms at rest. Vzz is the tensor's principal value of largest size. A coupling is the size of eQVzz/h, for the isotope's tabulated quadrupole moment Q (Stone, IAEA, INDC(NDS)-0833, 2021)."], "caution": "Some of these results are doubtful; see the notes after them.", "structure": {"cell": {"a": 4.283, "c": 19.729}, "sites": [["Mg", "3a", 0, 0, 0], ["Rh", "6c", 0, 0, 0.2695], ["Zn", "6c", 0, 0, 0.1389], ["Ga", "6c", 0, 0, 0.4061]], "relaxed_in": "r²SCAN", "starting_structure": "a calculated one from the Alexandria database"}, "values": {"sites": {"Mg": {"Vzz_1e21_V_per_m2": 0.67, "asymmetry": 0.0, "isotope": "25Mg", "quadrupole_coupling_size_MHz": 3.23, "highest_NQR_line_MHz": 0.968}, "Rh": {"Vzz_1e21_V_per_m2": 1.08, "asymmetry": 0.01}, "Zn": {"Vzz_1e21_V_per_m2": -4.03, "asymmetry": 0.0, "isotope": "67Zn", "quadrupole_coupling_size_MHz": 11.9, "highest_NQR_line_MHz": 3.56}, "Ga": {"Vzz_1e21_V_per_m2": 9.6, "asymmetry": 0.0, "Vzz_axis": "along c (towards a neighbouring Rh)", "isotope": "69Ga", "quadrupole_coupling_size_MHz": 39.7, "highest_NQR_line_MHz": 19.9}}}, "ground_state": {"method": "r²SCAN", "program": "dft", "energy_above_hull_meV_per_atom": 63, "magnetic_order": "none"}, "notes_on_the_results": {"notes": ["By Löwdin's projections, Ga's p orbital along the axis of Vzz holds 0.80 electrons, and the two across it 0.98 each on average. These counts move charge from anions to cations, so they compare only between sites with like neighbours, and to about 0.03 electron. In our tests an imbalance of under 0.2 electron followed the gradient poorly.", "At Mg, Rh and Zn, a coarser mesh of k-points may change the gradient by up to a quarter, or by 0.04 × 10²¹ V/m² where it is small.", "The remaining notes are on the crystal's structure and ground state.", "The crystal's relaxation began in space group C2/m with 7 atoms in the primitive cell, and ended within 0.03 Å of the higher symmetry of space group R-3m."]}, "run_times": {"this_property": ["r²SCAN single point with electric field gradients, 2 runs (7 atoms): 15 s (1,800 k-points) and 27 s (3,610 k-points) on 16 vCPUs (AMD EPYC).", "r²SCAN single point (7 atoms, 864 k-points): 13 s on 16 vCPUs (AMD EPYC).", "Together these used 15 vCPU-minutes."]}}